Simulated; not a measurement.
{"formula": "CuMoF6", "space_group": "I4/mmm", "property": "magnetic ordering temperature, exchange couplings and magnons", "method": {"name": "r²SCAN+U (U = 2.7 eV on Mo) fit to collinear orders' energies, with a classical Monte Carlo", "program": "The DFT code and UppASD 6.0.2", "known_error": "Our tests had too few crystals with such spins to give its error."}, "notes": ["The couplings are from the energies of collinear orders, with the relaxed crystal held. 14 runs were made, in cells of up to 32 atoms. The k-meshes have 36 to 144 points.", "The Curie–Weiss temperature is much rougher than an ordering temperature, and can have the wrong sign where couplings compete.", "With a U the couplings and magnons may still be too strong. Classical spins order too low, which can hide that in the temperature.", "The remaining notes are on the crystal's structure and ground state.", "The gap in r²SCAN+U may be too narrow, but a U on Mo or W can also open a gap in a crystal that is really a metal.", "r²SCAN+U can choose the wrong magnetic order, or give one to a crystal that really has none.", "With a U, an order of the d orbitals can distort a crystal far more than it really does."], "caution": "Some of these results are doubtful; see the notes after them.", "values": {"curie_temperature_K": null}, "structure": {"cell": {"a": 5.673, "c": 7.774}, "sites": [["Cu", "2a", 0, 0, 0], ["Mo", "2b", 0, 0, 0.5], ["F", "4e", 0, 0, 0.2394], ["F", "8h", 0.2589, 0.2589, 0]], "relaxed_in": "r²SCAN+U (U = 2.7 eV on Mo)", "starting_structure": "a calculated one from the Open Quantum Materials Database"}, "ground_state": {"method": "r²SCAN+U", "program": "dft", "energy_above_hull_meV_per_atom": 38, "magnetic_order": "ferromagnetic"}, "notes_on_the_results": {"notes": ["This fit gave KCuF₃ five times its measured temperature, so with spins on Cu none of the figures below is given as a value.", "They are fitted to E = −Σ J e·e over pairs of unit vectors, so a positive J favours parallel spins. There are 7 couplings, out to 6.9 Å, which take in those of longer bonds. Of the couplings, 2 are too small to tell from none, and taken as none. The fit misses the energies by 0.00 meV per spin, where those energies span 13 meV per spin. The spins are Cu 1.0 and Mo 2.0 μB, by the orders' net moments.", "The chief couplings in meV, each with the first atom's number of such neighbours: Cu–Mo +5.14 (2 at 3.89 Å), +0.65 (4 at 4.01 Å); Mo–Mo −0.01 (8 at 5.59 Å), −0.04 (4 at 5.67 Å); Cu–Cu −0.03 (4 at 5.67 Å).", "All of one atom's couplings add up to: Cu +12.8, Mo +12.6 meV.", "In the model this order is stable against every small turn, so no spiral, canting or other order lies lower.", "In a classical Monte Carlo (UppASD) it orders at 25 K, against 49 K in mean field. The Curie–Weiss temperature is +39 K for these classical spins.", "Magnons, by UppASD's linear spin-wave theory without anisotropy: their band is 39 meV wide, and the stiffness D of ħω = Dq² is 25 meV Å², the geometric mean of three principal values that run from 12 to 100. That is an exchange stiffness A of 0.24 pJ/m.", "With the same couplings, quantum spins that all had one S would have mean-field and Curie–Weiss temperatures (S + 1)/S times as large as these classical ones. But the model's moments differ in size, and if the real spins do too, no such factor holds.", "The remaining notes are on the crystal's structure and ground state.", "The crystal's relaxation began in space group Fm-3m with 8 atoms in the primitive cell, and didn't keep that symmetry.", "The crystal lies 38 meV per atom above another structure of this formula, one from the Materials Project in space group P-1."]}, "run_times": {"this_property": ["r²SCAN+U single point, 12 runs (spin-polarised): from 7 s (8 atoms, 144 k-points) to 20 s (16 atoms, 72 k-points) on 4 vCPUs (AMD EPYC), summing to 2.7 min.", "r²SCAN+U single point, 2 runs (32 atoms, 36 k-points, spin-polarised): 14 to 15 s each on 16 vCPUs (AMD EPYC).", "UppASD, classical Heisenberg Monte Carlo temperature scan with the model's ground state and spin waves (2 spins and 14 couplings per cell, supercells of some thousands of spins): 24 s on 16 vCPUs (AMD EPYC).", "Together these used 25 vCPU-minutes."]}}